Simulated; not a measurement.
{"formula": "Ag2MgScF7", "space_group": "Imm2", "property": "elastic stiffness", "method": {"name": "r²SCAN, from the stresses under small strains with the atoms relaxed, at 0 K", "program": "dft", "known_error": "In our tests of r²SCAN on semiconductors and insulators without moments, the bulk modulus was typically 6% from the measured one (167 crystals), and the shear modulus 4%, mostly too high (57)."}, "notes": ["The remaining notes are on the crystal's structure and ground state.", "r²SCAN puts Cu's and Ag's filled d levels too high, so such a compound's gap is typically 1 to 2 eV too narrow, and can close."], "caution": "Some of these results are doubtful; see the notes after them.", "values": {"bulk_modulus_GPa": null, "shear_modulus_GPa": null, "young_modulus_GPa": null, "poisson_ratio": null, "elastically_stable": null, "elastic_constants_GPa": null, "density_g_per_cm3": 4.59}, "structure": {"cell": {"a": 7.408, "b": 10.487, "c": 7.779}, "sites": [["Ag", "4c", 0.2431, 0, 0], ["Ag", "4d", 0, 0.2632, 0.2132], ["Mg", "4c", 0.2483, 0, 0.4644], ["Sc", "4d", 0, 0.2482, 0.7166], ["F", "2a", 0, 0, 0.3841], ["F", "2b", 0, 0.5, 0.0402], ["F", "4d", 0, 0.1535, 0.9452], ["F", "4d", 0, 0.349, 0.4921], ["F", "8e", 0.1983, 0.1325, 0.6393], ["F", "8e", 0.1995, 0.3674, 0.7884]], "relaxed_in": "r²SCAN", "starting_structure": "a calculated one from the Materials Cloud three-dimensional crystals database, as copied in the data set Massive Atomic Diversity"}, "ground_state": {"method": "r²SCAN", "program": "dft", "energy_above_hull_meV_per_atom": 8, "magnetic_order": "none"}, "notes_on_the_results": {"notes": ["A strain of about 1% moves atoms by up to 0.15 Å, too far for the stresses to be taken as linear in it, so there are no reliable elastic constants. The crystal is very soft along that motion, or unstable. Atoms of the site F5, counting that element's sites in the structure's order, move furthest, one of them roughly along [01−1], under the strain ε₃ = −1%, ε₆ = +1.5% (x along a and y in the plane of a and b).", "A linear fit to the stresses all the same gives, in GPa, C₁₁ = 133, C₁₂ = 64.1, C₁₃ = 49.3, C₂₂ = 104, C₂₃ = 51.5, C₃₃ = 77.6, C₄₄ = 26.3, C₅₅ = 25.4, C₆₆ = 25.7 (atoms relaxed under strains of about 1%, x along a and y in the plane of a and b). Hill's mean of those gives a bulk modulus of 69.1 GPa and a shear modulus of 25.0 GPa. These numbers may be far off, and don't count as results."]}, "run_times": {"this_property": ["r²SCAN relaxation in a fixed cell for the elastic constants, 6 runs (22 atoms, 4×4×4 k-mesh): from 22 s (5 steps) to 44 s (7 steps) on 16 vCPUs (AMD EPYC), summing to 3.6 min."]}}